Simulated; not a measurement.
{"formula": "Mg3Ge6Sb8", "space_group": "P4_332", "property": "core-level shift in X-ray photoemission", "of": {"line": "Ge 3d", "reference": "germanium, in space group 227"}, "method": {"name": "r²SCAN without spin–orbit coupling, with a core electron taken out of one atom in a supercell of 68 atoms, and the valence electrons relaxed (ΔSCF). Our own script subtracts the reference crystal's result", "program": "VASP 6.6.1, with our DFT code and pydefect 0.10.1 for a charged supercell's images", "known_error": "In our tests on 31 lines of mostly covalent crystals with a gap and no oxygen or halogen, it missed the measured shifts by 0.3 eV on average, usually too high, and by about 0.9 in diamond, AlN and ZnS, while in ionic oxides most shifts were about 1 eV too high."}, "notes": ["The hole leaves the supercell charged. The screening part includes a correction of +0.13 eV for its periodic images, with the electrons' permittivity of 12.7 that our DFT code gives in r²SCAN.", "Counted from the valence band's top, as the known error's measurements of such crystals are too, a shift tells as much of that top as of the atom's charge. Counted from the Fermi level, as most spectra are, the line would lie higher by up to that top's real distance from the conduction band. The top is r²SCAN's, whose error differs between kinds of state, so a small shift between two crystals with unlike tops may be the functional's.", "If the valence band's top is mainly of the p states of Sb, spin–orbit coupling would raise it, and the shift with it, by tenths of an eV.", "The reference is counted from its valence band's top, so the shift is higher than it would be from its Fermi level, by up to its gap. The reference's hole is corrected for its periodic images, and that is subtracted with it.", "A positive shift is a higher binding energy than the reference's. The initial-state part is from the level's depth in the ground state, and the screening part is positive where the hole is screened less well than in the reference. Satellites, vibrations and surfaces are left out.", "The level's depth is from the crystal's own cell, and the screening part from two runs of the supercell with the same settings, with the hole and without. There the hole's atom is a species of its own, and the others may have softer PAW files.", "The reference was calculated at its measured structure.", "The remaining notes are on the crystal's structure and ground state.", "Without spin–orbit coupling, a narrow gap in r²SCAN+rVV10 of a compound of Sb, Te, Hg or Tl can be too wide as well as too narrow.", "With spin–orbit coupling a gap in r²SCAN+rVV10 is usually too narrow, so it needn't be nearer the real one than the gap without."], "caution": "The crystal's structure or ground state is in some doubt; see the notes after the results.", "structure": {"cell": {"a": 12.631}, "sites": [["Mg", "4a", 0.125, 0.125, 0.125], ["Mg", "8c", 0.4909, 0.4909, 0.4909], ["Ge", "24e", 0.0518, 0.3215, 0.4153], ["Sb", "8c", 0.3581, 0.3581, 0.3581], ["Sb", "24e", 0.1081, 0.1288, 0.3633]], "relaxed_in": "r²SCAN+rVV10", "starting_structure": "a calculated one from the Open Quantum Materials Database"}, "values": {"binding_energy_from_the_valence_band_top_eV": 28.98, "binding_energy_shift_eV": -0.38, "initial_state_part_eV": -0.35, "screening_part_eV": -0.03, "counted_from": "the valence band's top", "reference_counted_from": "the valence band's top"}, "ground_state": {"method": "r²SCAN+rVV10", "program": "our DFT code", "energy_above_hull_meV_per_atom": 56, "magnetic_order": "none"}, "notes_on_the_results": {"notes": ["The remaining notes are on the crystal's structure and ground state.", "The ground state's band edges weren't searched for again with spin–orbit coupling, so its gap with that may be too wide."]}, "run_times": {"this_property": ["Our DFT code, r²SCAN DFPT permittivity and Born charges with their ground state (68 atoms, 3×3×3 k-mesh, further k-points of its own for the field's response): 3.1 min on 16 vCPUs (AMD EPYC).", "pydefect, image-charge correction, 2 runs: 1 to 3 s each on 4 vCPUs (AMD EPYC).", "Our DFT code, r²SCAN DFPT permittivity and Born charges with their ground state (2 atoms, 9×9×9 k-mesh, further k-points of its own for the field's response): 6 s on 4 vCPUs (AMD EPYC).", "Its runs, timed or not, include those on its reference."]}}